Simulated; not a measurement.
{"formula": "MnPd8Al2", "space_group": "Immm", "property": "relaxed structure and formation energy", "method": {"name": "r²SCAN", "program": "dft", "known_error": "On magnetic metals in our tests, it missed measured formation enthalpies by 0.08 eV per atom and volumes by 2% on average. Its competing phases and elements may have used any of our builds. Put on one zero, their energies agreed within 0.13 meV per atom in nine of ten, but about one magnetic run in fifty ended in another state."}, "notes": ["A learned potential took the relaxation's first steps, and DFT finished it. No distortion of lower symmetry was looked for, except any that an order of spins or orbitals brings, so the crystal may be unstable against one.", "The hull is built from a list of measured and predicted phases of these elements, in the same method. Most of those were relaxed by a learned potential and then loosely by DFT, which in a few left the potential's cell as it was.", "In our tests the cohesive energies of 22 transition metals missed by 0.4 eV per atom on average, and a compound carries its elements' errors in proportion.", "The states at the Fermi level are averaged over about 0.1 eV.", "A label such as Pd1 counts that element's sites, in the structure's order.", "The formation energy is relative to antiferromagnetic δ-Mn (lower in r²SCAN than its usual form), fcc Pd (ferromagnetic in r²SCAN, unlike the real metal; the moments lower that metal by about 10 meV per Pd atom) and fcc Al.", "Our list of phases has no other structure of this formula, so none was compared.", "r²SCAN can give a metal moments that are too large, or that the real one lacks, and can choose the wrong order."], "caution": "Some of these results are doubtful; see the notes after them.", "structure": {"cell": {"a": 4.042, "b": 6.887, "c": 11.823}, "sites": [["Mn", "2a", 0, 0, 0], ["Pd", "4h", 0, 0.1937, 0.5], ["Pd", "4j", 0.5, 0, 0.1462], ["Pd", "8l", 0, 0.2814, 0.161], ["Al", "4i", 0, 0, 0.3062]], "relaxed_in": "r²SCAN", "before_relaxation": {"source": "a calculated one from the Alexandria database", "space_group": "Immm", "cell": {"a": 4.07, "b": 6.963, "c": 11.877}, "sites": [["Mn", "2a", 0, 0, 0], ["Pd", "4h", 0, 0.1937, 0.5], ["Pd", "4j", 0.5, 0, 0.1456], ["Pd", "8l", 0, 0.2811, 0.1608], ["Al", "4i", 0, 0, 0.3061]]}}, "values": {"formation_energy_eV_per_atom": -0.562, "energy_above_hull_meV_per_atom": 36, "cohesive_energy_eV_per_atom": 4.49, "band_gap_eV": 0.0, "states_at_fermi_level_per_eV_per_atom": 0.33, "unenhanced_sommerfeld_coefficient_mJ_per_K2_per_mol_of_atoms": 0.79, "density_g_per_cm3": 9.69, "volume_Å3_per_atom": 14.96, "magnetic_order": "ferromagnetic", "kind_of_order_is_decided_in_this_method": false, "net_moment_μB_per_formula_unit": 4.58, "dimensions_of_bonding": 3, "is_polar": false, "nearest_neighbours_Å": {"Pd–Al": 2.55, "Mn–Pd": 2.66}, "neighbours": {"Mn": "12 Pd (4 at 2.66, 4 at 2.72 and 4 at 2.92 Å) [cuboctahedron]", "Pd1": "2 Al at 2.65 Å, 7 Pd (1 at 2.67, 2 at 2.73 and 4 at 2.78 Å) and 2 Mn at 2.92 Å", "Pd2": "2 Mn at 2.66 Å, 8 Pd (4 at 2.73 and 4 at 2.81 Å) and 2 Al at 2.77 Å [cuboctahedron]", "Pd3": "3 Al (2 at 2.55 and 1 at 2.59 Å), 1 Mn at 2.72 Å and 8 Pd at 2.73 to 3.01 Å", "Al": "10 Pd at 2.55 to 2.77 Å"}, "shortest_distances_of_other_pairs_Å": {"Mn–Al": 3.62}, "lowest_mixture_of_other_formulas": [{"formula": "Pd13Al5", "space_group": "C2/m", "share_of_atoms": 0.654, "formation_energy_eV_per_atom": -0.714, "structure_is_by_analogy": true}, {"formula": "MnPd3", "space_group": "I4/mmm", "share_of_atoms": 0.291, "formation_energy_eV_per_atom": -0.364, "structure_is_from": "the Materials Project"}, {"formula": "MnPd2", "space_group": "Pnma", "share_of_atoms": 0.054, "formation_energy_eV_per_atom": -0.454, "structure_is_from": "the Materials Project"}], "energy_above_that_mixture_meV_per_atom": 36}, "notes_on_the_results": {"notes": ["The magnetic order is undecided, since the lowest states are too close to rank with confidence."]}, "run_times": {"relaxation_and_ground_state": ["The learned potential PET-OMat, first guess at the structure, which DFT may not use (11 atoms): 11 s on 4 vCPUs (AMD EPYC).", "r²SCAN single point (11 atoms, 72 k-points, spin-polarised): 24 s on 4 vCPUs (Intel Xeon).", "r²SCAN single point, 12 runs (spin-polarised): from 5 s (11 atoms, 288 k-points, light settings) to 3.3 min (44 atoms, 192 k-points) on 16 vCPUs, summing to 8.4 min.", "r²SCAN relaxation, 4 runs (spin-polarised): from 24 s (11 atoms, 240 k-points, 6 steps) to 4.6 min (44 atoms, 192 k-points, 4 steps) on 16 vCPUs (Intel Xeon), summing to 7.8 min.", "r²SCAN single point with band energies (11 atoms, 768 k-points, bands at 233 k-points, spin-polarised): 54 s on 16 vCPUs (Intel Xeon).", "Together these used 4.6 vCPU-hours."]}}